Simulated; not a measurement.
{"material": "P-62m Pd₂Ge(10-11) on Pm-3n V₃Si(100)", "family": "joints between two conductors", "design": {"substrate": "V3Si", "film": "Pd2Ge", "fit": 1}, "method": "One abrupt interface between two stoichiometric slabs in vacuum, at 0 K, with the film strained to the substrate. Indices are on the axes of each space group's standard setting. Each crystal was relaxed beforehand in r²SCAN+rVV10 in VASP. The learned potential PET-MAD ranked its faces and endings, and with D3 chose the arrangement, and but for magnetic metals and some other magnets set the film's thinning and inner displacements and each slab's far face, which DFT holds as they are. r²SCAN+rVV10 in our DFT code (PAW, 480 eV, dipole correction) relaxed up to 6 Å on each side of the interface, and the same atoms of each slab alone, for up to three pairs of endings. The values are those of the pair with the highest work of separation less the cost of its two cuts, which is the potential's less what the bare slabs gain in DFT.", "check_against_measurements": {"summary": "The works were compared with published values for 30 pairs. The 6 pairs of solid elements, whose values rest on estimated surface energies, were 0.27 J/m² off (root mean square), but the 24 of a metal on a carbide, nitride or boride, mostly measured as liquid drops and then raised by 28% (the median by which the solid metals' calculated surface energies exceed their liquids' measured surface tensions), were 1.3 J/m² too high on average, and their differences hardly beat predicting none (1.15 against 1.26 J/m²). The work functions of 41 faces, nearly all of elements, were 0.31 eV off, and 0.11 eV too low on average. Works between other compounds, and the distance, are unchecked. About a fifth of the library was added after this comparison: most of its magnets, ordered alloys and semimetals, every crystal of over 24 atoms, and those with Pr, Nd or a noble gas.", "properties": {"work of separation": {"bar": "missed, with an error in a change of 1.18 J/m², against a bar of 0.45 and 1.44 for predicting no change", "least_change_taken_as_resolved": "1.45 J/m²"}, "contact potential": {"bar": "missed, with an error in a change of 0.41 eV, against a bar of 0.30 and 0.82 for predicting no change", "least_change_taken_as_resolved": "0.45 eV"}}}, "warnings": ["V₃Si is taken to have no magnetic order, and so has no spin here, whether or not r²SCAN would give it a moment.", "Nothing tests how far the two crystals would react in time, or whether this interface could be grown. Other faces, endings or oxygen contents can give very different values."], "caution": "Some of these results are doubtful; see the notes after them.", "substrate": {"formula": "V3Si", "space_group": "Pm-3n", "lattice_lengths_A": [4.673, 4.673, 4.673], "face": "(100)", "cells_in_the_ending": 1, "outer_planes_before_relaxing": "V, V₂Si at 1.2 Å, V at 2.3 Å", "on_the_relaxed_bare_face": "each element's outermost atom lies at a depth of 0.0 Å for V and 1.1 Å for Si", "bare_work_function_eV": 3.74}, "film": {"formula": "Pd2Ge", "space_group": "P-62m", "lattice_lengths_A": [6.668, 6.668, 3.485], "face": "(10-11)", "cells_in_the_ending": 1, "outer_planes_before_relaxing": "Pd, Pd at 0.3 Å, PdGe at 0.9 Å, PdGe at 1.5 Å", "on_the_relaxed_bare_face": "each element's outermost atom lies at a depth of 0.0 Å for Pd and 0.9 Å for Ge", "note": "The lattice lengths are the unstrained crystal's, and the bare levels the strained film's.", "bare_work_function_eV": 4.56}, "fit": "2 cells of Pd₂Ge(10-11) on 4 of V₃Si(100), with [1-210] along [011], in 87.4 Å² and 152 atoms; the film is strained by −0.9% and −2.0% in the plane and +2.0% along its normal", "values": {"work_of_separation_J_per_m2": 3.67, "shortest_distance_across_A": 2.39, "contact_potential_eV": 0.82}, "standard_errors": {"work_of_separation_J_per_m2": 0.05}, "definitions": {"work_of_separation_J_per_m2": "The energy to part the interface into two relaxed slabs, with the film still strained.", "shortest_distance_across_A": "The shortest distance between an atom of the substrate and one of the film.", "contact_potential_eV": "The film's work function less the substrate's, on the bare faces that join.", "standard_errors": "Rough allowances for tied endings, a field in a slab, charge in r²SCAN's bands or a semimetal's gap on the k-mesh. They aren't statistical, and leave out the method's own error."}, "search": ["the learned potential PET-MAD, with D3's dispersion, relaxed 96 placings of 6 pairs of endings, and has a work of separation of 3.93 J/m² for this one", "V₃Si ends, before relaxing and in one cell of its face, in V, V₂Si at 1.2 Å, V at 2.3 Å", "Pd₂Ge ends, before relaxing and in one cell of its face, in Pd, Pd at 0.3 Å, PdGe at 0.9 Å, PdGe at 1.5 Å"], "other_endings": ["in the same DFT with Pd₂Ge ending in Pd, PdGe at 0.6 Å, PdGe at 1.2 Å, PdGe at 1.8 Å, which ranks 0.12 J/m² behind: contact potential +0.81 eV and work of separation 3.56 J/m², with a bare work function of 4.55 eV for Pd₂Ge and Ge–Si nearest across (its joined cell's furthest atom, of Pd, moved 2.14 Å; less sure, for a rearranged joined cell)", "in the same DFT with Pd₂Ge ending in PdGe, PdGe at 0.7 Å, PdGe at 1.3 Å, Pd at 1.9 Å, which ranks 0.30 J/m² behind: contact potential +0.83 eV and work of separation 3.42 J/m², with a bare work function of 4.57 eV for Pd₂Ge and Pd–V nearest across (its joined cell's furthest atom, of Pd, moved 1.32 Å; less sure, for a rearranged joined cell)", "another pair of endings ties with the first, in this ranking or in the potential's alone, so its values could have come first"], "bonding": "shortest distance across 2.39 Å (Pd–Si, the film's atom first); contacts within 1.17 times their covalent radii and 0.7 Å of both atoms' shortest: Pd–Si 3.4 per nm² at 2.39–2.45 Å, Ge–V 12.6 per nm² at 2.41–2.95 Å, Pd–V 34.3 per nm² at 2.52–3.14 Å, Ge–Si 1.1 per nm² at 2.61 Å", "structure": {"cell_A": [[4.673, 4.673, 0.0], [-9.347, 9.347, 0.0], [0.0, 0.0, 35.84]], "symbols": "V V Si V V V Si V V V Si V V V Si V V V Si V V V Si V V V Si V V V Si V V V Si V V V Si V V V Si V V V Si V V V Si V V V Si V V V Si V V V Si V V V Si V V V Si V V V Si V V V Si V Pd Pd Ge Pd Ge Ge Pd Pd Pd Pd Pd Ge Pd Ge Ge Pd Pd Pd Pd Pd Ge Pd Ge Ge Pd Pd Pd Pd Pd Ge Pd Ge Ge Pd Pd Pd Pd Pd Ge Pd Ge Ge Pd Pd Pd Pd Pd Ge Pd Ge Ge Pd Pd Pd Pd Pd Ge Pd Ge Ge Pd Pd Pd Pd Pd Ge Pd Ge Ge Pd Pd Pd", "substrate_atoms": 80, "positions_from_the_learned_potential_A": [[-3.63, 4.67, 6.63], [-1.05, 4.67, 6.63], [-2.34, 7.01, 6.61], [-4.68, 7.01, 7.59], [-2.34, 5.83, 8.88], [-2.34, 8.19, 8.88], [-0.0, 9.35, 8.91], [-4.67, 7.01, 10.01], [-3.51, 4.67, 11.19], [-1.17, 4.67, 11.19], [-2.34, 7.01, 11.19], [-4.67, 7.01, 12.33], [-2.32, 5.84, 13.51], [-2.33, 8.18, 13.48], [-4.65, 4.66, 13.47], [-4.68, 7.03, 14.69], [-3.51, 4.68, 15.78], [-1.13, 4.74, 15.86], [-2.32, 7.06, 15.77], [-4.77, 6.82, 16.88], [-3.63, 9.34, 6.63], [-1.05, 9.34, 6.63], [-2.34, 11.68, 6.61], [-4.68, 11.68, 7.59], [-2.34, 10.5, 8.88], [-7.01, 8.19, 8.88], [-4.68, 9.35, 8.91], [-4.67, 11.68, 10.01], [-3.51, 9.35, 11.19], [-1.17, 9.35, 11.19], [-2.34, 11.68, 11.19], [-4.68, 11.69, 12.34], [-2.34, 10.49, 13.46], [-7.03, 8.18, 13.5], [-4.68, 9.36, 13.48], [-4.7, 11.67, 14.78], [-3.52, 9.32, 15.76], [-1.14, 9.36, 15.68], [-2.38, 11.64, 15.75], [-4.76, 11.61, 17.08], [-8.3, 9.34, 6.63], [-5.72, 9.34, 6.63], [2.33, 2.33, 6.61], [-0.0, 2.34, 7.59], [-7.01, 10.5, 8.88], [2.33, 3.52, 8.88], [4.67, 4.67, 8.91], [0.0, 2.34, 10.01], [-8.18, 9.35, 11.19], [-5.84, 9.35, 11.19], [-7.01, 11.68, 11.19], [-0.0, 2.34, 12.35], [-7.03, 10.5, 13.48], [2.32, 3.51, 13.52], [4.66, 4.67, 13.5], [-0.01, 2.34, 14.77], [-8.2, 9.32, 15.8], [-5.84, 9.32, 15.75], [-7.04, 11.63, 15.76], [-0.03, 2.37, 17.08], [1.04, 4.67, 6.63], [3.63, 4.67, 6.63], [2.33, 7.01, 6.61], [-0.0, 7.01, 7.59], [2.33, 5.83, 8.88], [-2.34, 3.52, 8.88], [-0.0, 4.67, 8.91], [0.0, 7.01, 10.01], [1.17, 4.67, 11.19], [3.51, 4.67, 11.19], [2.34, 7.01, 11.19], [0.0, 7.0, 12.35], [2.33, 5.84, 13.51], [-2.32, 3.52, 13.5], [0.0, 4.68, 13.53], [0.02, 7.01, 14.8], [1.13, 4.68, 15.87], [3.51, 4.65, 15.79], [-2.33, 2.36, 15.75], [0.07, 7.25, 17.16], [-3.89, 12.24, 29.23], [-0.17, 0.78, 28.86], [3.05, 3.52, 28.82], [1.76, 5.63, 28.23], [-1.05, 2.96, 28.54], [-7.48, 9.31, 27.81], [-5.57, 10.75, 27.62], [1.28, 2.62, 27.32], [-2.79, 11.71, 26.75], [-5.08, 13.34, 26.48], [-1.31, 1.98, 26.15], [1.81, 4.72, 25.81], [-6.48, 9.27, 25.31], [-4.65, 11.09, 25.31], [0.59, 1.21, 24.86], [2.52, 2.69, 24.61], [-0.07, 3.67, 24.09], [-4.07, 13.02, 23.81], [2.97, 5.33, 23.5], [-5.03, 10.33, 22.99], [-6.45, 8.28, 22.94], [-7.83, 10.63, 22.26], [-5.98, 12.45, 22.22], [-0.75, 2.56, 21.71], [1.25, 4.06, 21.5], [-3.54, 12.29, 21.24], [3.83, 4.98, 20.74], [-5.39, 8.84, 20.68], [-5.83, 11.5, 19.76], [-7.57, 9.63, 19.87], [0.56, 2.35, 19.54], [2.27, 3.48, 18.06], [-3.38, 10.78, 19.37], [-7.0, 7.95, 18.01], [-4.68, 13.94, 18.2], [2.38, 5.98, 17.98], [-1.55, 5.23, 29.23], [-2.51, 7.79, 28.86], [-3.96, 5.86, 28.82], [-5.25, 7.97, 28.23], [-3.38, 9.97, 28.54], [-0.47, 6.97, 27.81], [-3.23, 3.74, 27.62], [-1.05, 9.63, 27.32], [-0.45, 4.7, 26.75], [-2.75, 6.33, 26.48], [-3.65, 8.99, 26.15], [-5.2, 7.05, 25.81], [0.53, 6.93, 25.31], [-2.31, 4.08, 25.31], [-1.75, 8.23, 24.86], [-4.49, 5.03, 24.61], [-2.4, 10.68, 24.09], [-1.74, 6.01, 23.81], [-4.04, 7.67, 23.5], [-2.69, 3.25, 23.02], [0.5, 5.95, 22.79], [-0.71, 8.15, 22.14], [-3.58, 5.38, 22.2], [-3.01, 9.41, 21.9], [-5.78, 6.23, 21.58], [-1.37, 5.0, 21.04], [-3.01, 7.3, 20.66], [1.56, 6.66, 20.51], [-4.01, 4.55, 19.78], [-0.74, 7.13, 19.69], [-1.76, 9.16, 18.2], [-5.05, 6.74, 19.28], [-2.34, 3.78, 18.07], [-0.09, 4.83, 18.42], [-2.49, 6.29, 18.02], [-4.61, 9.18, 18.09]], "relaxed_positions_A": [[-3.63, 4.67, 6.63], [-1.05, 4.67, 6.63], [-2.34, 7.01, 6.61], [-4.68, 7.01, 7.59], [-2.34, 5.83, 8.88], [-2.34, 8.19, 8.88], [-0.0, 9.35, 8.91], [-4.67, 7.01, 10.01], [-3.51, 4.67, 11.19], [-1.17, 4.67, 11.19], [-2.34, 7.01, 11.19], [-4.67, 7.0, 12.33], [-2.32, 5.85, 13.53], [-2.33, 8.17, 13.52], [-4.65, 4.66, 13.49], [-4.7, 7.02, 14.73], [-3.51, 4.67, 15.83], [-1.1, 4.73, 15.88], [-2.33, 7.03, 15.8], [-4.79, 6.78, 16.97], [-3.63, 9.34, 6.63], [-1.05, 9.34, 6.63], [-2.34, 11.68, 6.61], [-4.68, 11.68, 7.59], [-2.34, 10.5, 8.88], [-7.01, 8.19, 8.88], [-4.68, 9.35, 8.91], [-4.67, 11.68, 10.01], [-3.51, 9.35, 11.19], [-1.17, 9.35, 11.19], [-2.34, 11.68, 11.19], [-4.68, 11.67, 12.34], [-2.34, 10.48, 13.48], [-7.03, 8.14, 13.52], [-4.69, 9.34, 13.49], [-4.71, 11.64, 14.77], [-3.56, 9.26, 15.78], [-1.13, 9.32, 15.72], [-2.4, 11.59, 15.75], [-4.78, 11.59, 17.16], [-8.3, 9.34, 6.63], [-5.72, 9.34, 6.63], [2.33, 2.33, 6.61], [-0.0, 2.34, 7.59], [-7.01, 10.5, 8.88], [2.33, 3.52, 8.88], [4.67, 4.67, 8.91], [0.0, 2.34, 10.01], [-8.18, 9.35, 11.19], [-5.84, 9.35, 11.19], [-7.01, 11.68, 11.19], [-0.01, 2.34, 12.36], [-7.02, 10.5, 13.5], [2.33, 3.49, 13.55], [4.67, 4.66, 13.51], [0.0, 2.34, 14.77], [-8.22, 9.31, 15.83], [-5.88, 9.28, 15.77], [-7.03, 11.61, 15.78], [0.0, 2.34, 17.1], [1.04, 4.67, 6.63], [3.63, 4.67, 6.63], [2.33, 7.01, 6.61], [-0.0, 7.01, 7.59], [2.33, 5.83, 8.88], [-2.34, 3.52, 8.88], [-0.0, 4.67, 8.91], [0.0, 7.01, 10.01], [1.17, 4.67, 11.19], [3.51, 4.67, 11.19], [2.34, 7.01, 11.19], [0.0, 7.0, 12.35], [2.33, 5.85, 13.52], [-2.32, 3.51, 13.52], [0.01, 4.67, 13.54], [0.03, 7.01, 14.81], [1.14, 4.69, 15.87], [3.53, 4.62, 15.81], [-2.3, 2.35, 15.77], [0.13, 7.35, 17.22], [-3.88, 12.3, 29.26], [-0.17, 0.84, 28.89], [3.05, 3.58, 28.85], [1.77, 5.69, 28.26], [-1.04, 3.02, 28.57], [-7.48, 9.36, 27.85], [-5.56, 10.81, 27.66], [1.29, 2.68, 27.35], [-2.78, 11.77, 26.79], [-5.08, 13.4, 26.51], [-1.31, 2.03, 26.19], [1.82, 4.77, 25.84], [-6.47, 9.33, 25.34], [-4.64, 11.14, 25.34], [0.6, 1.27, 24.89], [2.53, 2.75, 24.65], [-0.06, 3.72, 24.12], [-4.07, 13.08, 23.85], [2.98, 5.39, 23.53], [-5.0, 10.42, 23.05], [-6.46, 8.37, 22.96], [-7.76, 10.69, 22.23], [-5.99, 12.54, 22.25], [-0.68, 2.59, 21.84], [1.22, 4.19, 21.47], [-3.48, 12.55, 21.14], [3.81, 5.08, 20.81], [-5.27, 8.97, 20.77], [-5.8, 11.59, 19.83], [-7.42, 9.76, 19.69], [0.51, 2.39, 19.57], [2.25, 3.5, 18.08], [-3.38, 10.67, 19.58], [-7.09, 7.86, 18.0], [-4.71, 13.92, 18.3], [2.41, 5.99, 17.99], [-1.55, 5.29, 29.26], [-2.5, 7.85, 28.89], [-3.96, 5.91, 28.85], [-5.24, 8.02, 28.26], [-3.37, 10.03, 28.57], [-0.47, 7.03, 27.85], [-3.22, 3.8, 27.66], [-1.04, 9.69, 27.35], [-0.44, 4.76, 26.79], [-2.74, 6.39, 26.51], [-3.64, 9.04, 26.19], [-5.19, 7.11, 25.84], [0.54, 6.99, 25.34], [-2.31, 4.13, 25.34], [-1.74, 8.28, 24.89], [-4.48, 5.09, 24.65], [-2.39, 10.73, 24.12], [-1.73, 6.07, 23.85], [-4.03, 7.73, 23.53], [-2.68, 3.31, 23.05], [0.51, 6.03, 22.83], [-0.69, 8.22, 22.18], [-3.59, 5.42, 22.19], [-2.96, 9.42, 22.01], [-5.82, 6.32, 21.62], [-1.52, 4.84, 20.87], [-2.98, 7.32, 20.71], [1.64, 6.81, 20.47], [-4.2, 4.61, 19.67], [-0.7, 7.05, 19.78], [-1.94, 9.07, 18.15], [-5.06, 6.89, 19.36], [-2.27, 3.77, 18.25], [-0.03, 4.85, 18.43], [-2.46, 6.27, 18.06], [-4.75, 9.24, 18.14]], "largest_force_eV_per_A": 0.062}, "notes_on_the_results": {"warnings": ["The joined cell has rearranged, moving an atom of Ge in Pd₂Ge by 1.5 Å, and another search could end elsewhere."]}, "run_times": ["structure search with the learned potential PET-MAD and D3 (152 atoms): 425 s on 16 vCPUs (AMD EPYC).", "r²SCAN+rVV10 relaxation of a slab in our DFT code, 7 runs (72 to 152 atoms): 136 to 1,703 s each on 16 vCPUs (Intel Xeon).", "r²SCAN+rVV10 single point of a slab in our DFT code, 3 runs (152 atoms): 421 to 531 s each on 60 vCPUs (AMD EPYC, Intel Xeon).", "r²SCAN+rVV10 single point of a slab in our DFT code, 4 runs (72 to 80 atoms): 70 to 317 s each on 16 vCPUs (Intel Xeon)."]}